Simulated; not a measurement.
{"formula": "C3H2KN5O5", "space_group": "P2_1/c", "property": "band gap", "method": {"name": "HSE06, without phonons or spin–orbit coupling, but for the values that name the coupling", "program": "dft", "known_error": "In our tests on 150 semiconductors to which it gave 1 to 4 eV, HSE06 missed the measured gap by 0.3 eV on average, and was up to about 1 eV too narrow in ionic ones."}, "values": {"band_gap_eV": 3.07, "gap_type": "direct", "valence_top_at": "Γ", "conduction_bottom_at": "Γ", "least_direct_gap_eV": 3.07, "band_gap_with_spin_orbit_eV": 3.07}, "structure": {"cell": {"a": 10.255, "b": 7.328, "c": 9.668, "beta": 102.33}, "sites": [["K", "4e", 0.0964, 0.0997, 0.1911], ["C", "4e", 0.2203, 0.5305, 0.1083], ["C", "4e", 0.246, 0.5354, 0.2612], ["C", "4e", 0.3485, 0.6031, 0.4702], ["O", "4e", 0.0508, 0.7289, 0.098], ["O", "4e", 0.0936, 0.6374, 0.8991], ["O", "4e", 0.3081, 0.0617, 0.4177], ["O", "4e", 0.3518, 0.636, 0.3334], ["O", "4e", 0.4041, 0.1414, 0.6307], ["N", "4e", 0.1187, 0.6352, 0.0306], ["N", "4e", 0.1846, 0.0483, 0.8456], ["N", "4e", 0.2496, 0.0054, 0.9833], ["N", "4e", 0.3127, 0.0606, 0.5466], ["N", "4e", 0.4398, 0.6835, 0.57], ["H", "4e", 0.4519, 0.6432, 0.6718], ["H", "4e", 0.5143, 0.7551, 0.5409]], "relaxed_in": "r²SCAN+rVV10", "starting_structure": "a measured one from the Crystallography Open Database"}, "ground_state": {"method": "r²SCAN+rVV10", "program": "dft", "energy_above_hull_meV_per_atom": 577, "band_gap_eV": 2.16, "magnetic_order": "none"}, "notes_on_the_results": {"notes": ["Spin–orbit coupling doesn't change the gap in r²SCAN on this structure, and so is taken not to change HSE06's."]}, "run_times": {"this_property": ["HSE06 single point with band energies (64 atoms, 18 k-points, bands at 6 k-points): 53 s on 32 vCPUs (AMD EPYC).", "r²SCAN single point, 2 runs (64 atoms): 12 s (18 k-points) and 19 s (54 k-points) on 16 vCPUs (AMD EPYC).", "r²SCAN single point with band energies, 2 runs (64 atoms, 18 k-points): 12 s (bands at 5 k-points) and 28 s (bands at 44 k-points) on 16 vCPUs (AMD EPYC).", "r²SCAN+SOC single point with band energies (64 atoms, 18 k-points, with a search for the band edges over many further k-points): 42 s on 16 vCPUs (AMD EPYC).", "Together these used 58 vCPU-minutes.", "Of these, the runs added for a study of the band edges with spin–orbit coupling (methods run: r²SCAN, r²SCAN+SOC) used 30 vCPU-minutes.", "A calculation may also rest on runs that weren't added for it."]}}